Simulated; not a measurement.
{"material": "amorphous Ti₇₉Ba₂₁ oxide", "family": "optical oxide films and glasses", "design": {"base": "Ti", "second": "Ba", "second_percent": 21, "third": null, "third_percent": 0, "fourth": null, "fourth_percent": 0}, "nominal_atomic_percent": {"Ba": 7.53, "O": 64.16, "Ti": 28.32}, "method": "One cell of this glass, which learned potentials quenched from the melt and DFT then relaxed. One cell's values scatter about the glass's. Springs kept the hot anions from pairing. So fast a quench leaves more disorder than a real glass has, and the composition may really crystallise or unmix. VASP then calculated the cells in r²SCAN+rVV10 at one k-point, without spin. A cell counts as relaxed if no force is over 0.15 eV/Å. A learned potential proposes how the ions follow a strain or a field, and directions in which it slides are pinned. That can leave one cell's modulus a fifth too high. The moduli are Voigt's averages, an upper bound. Neighbours are counted within 1.32 times the cation's usual distance to its three nearest anions, and their means are over the cations. The mean bond length averages each kind of bond's median. The formation energy is from the elements' crystals and molecules, whose runs had their own cutoff and k-meshes, with no correction. The electrons' responses are plain r²SCAN's. The spectrum is of independent electrons on a finer mesh, with the empty bands raised by HSE06's shift. Tauc's line is fitted where α is 30,000 to 200,000 per cm, and no gap is given where it ends well below the cells' lowest transitions. The index is at 633 nm, from ε∞ in a finite field, with that spectrum's dispersion.", "check_against_measurements": {"summary": "Against measurements on dense films and bulk glasses of oxides and oxynitrides, this method's mean error, and its root-mean-square error in a change, were: density 1% low and 5% (45 cases); Young's modulus 18% low and 21% (29 cases); index 1% high and 3% (34 cases); dielectric constant κ 3% low and 37% (76 cases); Tauc gap 13% low and 23% (31 cases, and 1 with no value). Over amorphous materials of all sorts, they were 1% high and 2% for 50 bond lengths, and 1% high and 13% for 53 coordination numbers. No formation energy or thermal conductivity was compared.", "properties": {"density": {"bar": "met", "least_change_taken_as_resolved": "12%"}, "Young's modulus": {"bar": "missed, with an error in a change of 21% (23% among films), against a bar of 11% and 64% for predicting no change", "least_change_taken_as_resolved": "26%"}, "refractive index": {"bar": "missed, with an error in a change of 4.1% among films, against a bar of 3.5% and 19% for predicting no change", "least_change_taken_as_resolved": "7%"}, "dielectric constant κ": {"bar": "missed, with an error in a change of 37% (45% among films), against a bar of 15% and 90% for predicting no change", "least_change_taken_as_resolved": "57%"}, "Tauc gap": {"bar": "missed, with an error in a change of 23%, against a bar of 9% and 39% for predicting no change", "least_change_taken_as_resolved": "26%"}, "mean bond length": {"bar": "missed, with an error in a change of 2.7% among films, against a bar of 2% and 22% for predicting no change", "least_change_taken_as_resolved": "4%"}, "mean coordination number": {"bar": "missed, with an error in a change of 13% (15% among films), against a bar of 10% and 69% for predicting no change", "least_change_taken_as_resolved": "17%"}}}, "atoms_in_the_cell": {"Ba": 7, "O": 63, "Ti": 28}, "density_g_per_cm3": 4.331, "mean_coordination": 6.057, "mean_bond_length_angstrom": 2.187, "formation_energy_ev_per_atom": -3.367, "static_dielectric_constant": 24.835, "refractive_index": 2.221, "tauc_gap_ev": 4.209, "electronic_dielectric_constant": 4.679, "hse06_gap_between_levels_at_gamma_ev": 4.259, "failures": ["It gave no elastic constants. They came out unstable, which this method's noise can cause."], "structure_from_the_learned_potential": {"cubic_cell_side_angstrom": 10.788, "positions_angstrom": {"Ba": [[3.213, 5.232, 0.725], [3.884, 5.59, 5.156], [10.414, 0.947, 6.277], [6.008, 9.861, 6.317], [7.332, 3.883, 1.027], [0.157, 7.686, 4.757], [0.162, 1.864, 10.295]], "O": [[10.285, 10.065, 8.572], [8.197, 3.72, 5.733], [8.038, 0.12, 7.425], [8.907, 1.722, 1.585], [6.128, 7.705, 1.524], [0.534, 7.897, 2.09], [4.976, 9.37, 3.403], [8.002, 8.267, 7.521], [6.421, 1.267, 1.103], [7.247, 9.466, 10.281], [6.439, 2.205, 7.024], [7.313, 10.005, 2.36], [3.729, 0.301, 6.651], [0.658, 6.847, 10.415], [1.31, 5.374, 4.255], [5.04, 3.2, 5.097], [3.578, 8.058, 0.596], [9.15, 5.989, 5.673], [2.288, 3.157, 2.609], [2.528, 8.511, 4.079], [1.535, 1.571, 8.056], [0.118, 3.687, 6.577], [1.494, 4.104, 9.207], [3.906, 6.562, 2.825], [7.739, 5.538, 7.904], [3.595, 8.359, 6.482], [10.425, 10.267, 3.546], [0.779, 5.025, 1.51], [1.17, 9.76, 6.03], [7.136, 6.343, 4.007], [2.066, 5.341, 7.082], [6.848, 6.693, 9.949], [4.181, 1.257, 2.045], [1.262, 7.858, 8.078], [7.075, 3.598, 3.541], [2.785, 0.756, 4.371], [2.483, 10.001, 1.982], [2.999, 9.768, 8.939], [3.069, 6.5, 9.18], [5.785, 0.912, 4.38], [5.085, 1.129, 9.066], [5.129, 8.066, 8.808], [9.219, 2.804, 8.089], [8.353, 1.326, 4.451], [4.896, 10.116, 0.337], [4.68, 3.218, 10.509], [9.329, 8.071, 9.716], [1.098, 9.616, 10.728], [5.984, 6.928, 6.416], [3.698, 2.677, 7.592], [2.917, 0.994, 10.45], [5.04, 4.924, 8.207], [2.392, 3.082, 5.536], [6.961, 3.13, 9.395], [9.586, 4.906, 2.988], [8.4, 0.78, 9.816], [9.167, 5.473, 0.069], [8.841, 7.388, 2.108], [10.181, 5.741, 8.26], [7.946, 8.569, 4.771], [9.634, 10.052, 0.967], [10.709, 2.528, 3.926], [0.745, 1.007, 1.884]], "Ti": [[8.055, 0.136, 0.802], [3.674, 8.26, 2.616], [6.055, 6.386, 8.229], [0.713, 4.155, 3.238], [8.507, 9.698, 8.754], [10.479, 6.422, 1.205], [3.806, 2.025, 5.616], [5.279, 3.147, 8.669], [1.837, 3.547, 7.31], [7.441, 7.996, 2.87], [3.166, 0.872, 8.433], [3.266, 8.1, 8.215], [5.668, 0.167, 2.756], [4.787, 1.378, 0.138], [2.727, 9.791, 5.401], [3.001, 9.778, 0.206], [9.382, 4.473, 7.069], [5.817, 8.408, 10.672], [0.317, 8.605, 9.441], [9.725, 1.235, 3.162], [1.368, 5.883, 8.765], [7.748, 7.226, 5.953], [6.913, 2.465, 5.001], [8.697, 6.368, 9.383], [8.268, 4.905, 4.191], [2.41, 1.36, 2.65], [7.763, 1.828, 8.337], [0.411, 9.751, 1.914]]}}, "structure_relaxed_by_dft": {"cubic_cell_side_angstrom": 10.826, "positions_angstrom": {"Ba": [[3.206, 5.304, 0.758], [3.902, 5.606, 5.199], [10.408, 0.968, 6.322], [6.035, 9.929, 6.268], [7.371, 3.847, 1.024], [0.157, 7.71, 4.751], [0.137, 1.812, 10.28]], "O": [[10.31, 10.137, 8.635], [8.21, 3.751, 5.736], [8.057, 0.059, 7.461], [8.963, 1.712, 1.573], [6.221, 7.72, 1.519], [0.609, 7.934, 2.095], [5.002, 9.378, 3.377], [7.969, 8.271, 7.526], [6.446, 1.262, 1.105], [7.271, 9.505, 10.329], [6.549, 2.023, 6.835], [7.357, 10.042, 2.333], [3.751, 0.32, 6.691], [0.606, 6.88, 10.453], [1.329, 5.381, 4.289], [5.045, 3.19, 5.089], [3.695, 8.111, 0.606], [9.143, 6.03, 5.741], [2.303, 3.172, 2.62], [2.523, 8.591, 4.121], [1.562, 1.576, 8.079], [0.092, 3.674, 6.659], [1.508, 4.116, 9.25], [3.893, 6.612, 2.866], [7.782, 5.47, 8.039], [3.607, 8.412, 6.516], [10.471, 10.287, 3.515], [0.78, 5.058, 1.554], [1.149, 9.812, 6.065], [7.187, 6.417, 3.991], [2.054, 5.365, 7.117], [6.914, 6.789, 9.977], [4.178, 1.235, 2.048], [1.255, 7.898, 8.1], [7.099, 3.651, 3.534], [2.812, 0.77, 4.402], [2.504, 10.01, 1.972], [3.046, 9.804, 8.963], [3.01, 6.552, 9.261], [5.86, 0.902, 4.305], [5.102, 1.221, 9.111], [5.13, 8.054, 8.846], [9.137, 2.781, 8.082], [8.424, 1.339, 4.431], [4.93, 10.182, 0.304], [4.655, 3.262, 10.659], [9.35, 8.1, 9.676], [1.141, 9.61, 10.752], [6.029, 6.889, 6.422], [3.723, 2.726, 7.658], [2.938, 0.967, 10.472], [5.031, 5.034, 8.323], [2.396, 3.101, 5.598], [6.895, 3.166, 9.348], [9.642, 4.881, 3.087], [8.377, 0.797, 9.832], [9.182, 5.494, 0.135], [8.953, 7.438, 2.155], [10.216, 5.725, 8.312], [7.969, 8.655, 4.748], [9.689, 10.087, 0.913], [10.82, 2.476, 3.926], [0.784, 0.98, 1.849]], "Ti": [[8.102, 0.132, 0.784], [3.647, 8.314, 2.649], [6.129, 6.441, 8.251], [0.715, 4.164, 3.27], [8.514, 9.729, 8.806], [10.545, 6.469, 1.216], [3.817, 2.052, 5.668], [5.157, 3.269, 8.888], [1.817, 3.555, 7.356], [7.513, 8.03, 2.875], [3.197, 0.885, 8.47], [3.273, 8.128, 8.251], [5.701, 0.136, 2.717], [4.808, 1.327, 0.17], [2.717, 9.851, 5.451], [3.031, 9.805, 0.199], [9.363, 4.48, 7.111], [5.859, 8.389, 10.713], [0.305, 8.653, 9.445], [9.786, 1.218, 3.159], [1.362, 5.89, 8.776], [7.769, 7.297, 5.928], [6.95, 2.436, 4.981], [8.768, 6.355, 9.453], [8.271, 4.928, 4.218], [2.411, 1.382, 2.681], [7.673, 1.804, 8.319], [0.43, 9.785, 1.885]]}}, "run_times": ["melt and quench on the learned potential PET-MAD-S 1.6 (with VASP's single points, to correct its pressure), 6 runs (98 to 100 atoms): 4,464 to 10,446 s each on 4 vCPUs (AMD EPYC, Intel Xeon).", "r²SCAN+rVV10 relaxation in VASP, 6 runs (98 to 100 atoms): 518 to 1,530 s each on 16 vCPUs (AMD EPYC, Intel Xeon).", "r²SCAN response to a field in VASP, 4 runs (98 to 100 atoms): 1,367 to 1,887 s each on 16 vCPUs (AMD EPYC, Intel Xeon).", "r²SCAN+rVV10 force constants in VASP, 4 runs (98 to 100 atoms): 703 to 1,899 s each on 16 vCPUs (AMD EPYC, Intel Xeon).", "r²SCAN+rVV10 elastic constants in VASP, with no result: 1,756 s on 16 vCPUs (Intel Xeon).", "HSE06 levels in VASP, 4 runs (98 to 100 atoms): 202 to 591 s each on 16 vCPUs (AMD EPYC, Intel Xeon).", "r²SCAN optical spectrum in VASP, 4 runs (98 to 100 atoms): 821 to 1,195 s each on 16 vCPUs (AMD EPYC, Intel Xeon).", "r²SCAN+rVV10 elastic constants in VASP, 5 runs (98 to 100 atoms): 1,487 to 3,909 s each on 16 vCPUs (AMD EPYC, Intel Xeon)."]}